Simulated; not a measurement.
{"material": "Co(0001) on TiO₂(101) (rutile structure)", "family": "metal films on oxides and halides", "design": {"metal": "Co(0001)", "substrate": "TiO2(101)"}, "interface": "Co(0001) on TiO₂(101) (rutile structure)", "metal_structure": "hcp", "model": "A clean film on a clean face, at 0 K. It is strained to a common cell with at least six of its atoms to a layer, and never to a smaller one or a multiple of that, even where the two lattices match, so it usually meets the face at many different sites. The work of adhesion is the work to part them, or twice the metal's surface energy if that is less. The contact angle follows from it by the Young–Dupré equation.", "method": "r²SCAN+rVV10 with PAW at 450 eV, in the DFT code. The learned potential PET-MAD searched for the face's reconstruction and the film's placing, and DFT relaxed the lowest that it found, with the ceramic's lower half held and the film's outer layers rigid. There is no dipole correction. Each material's crystal and surface energy, and an insulator's band edges, were calculated once beforehand, and aren't among this design's timed runs.", "check_against_measurements": {"summary": "The work of adhesion was compared with published wetting, mostly read at second hand (Harding 1970, Ogino 1973, Li 1992, Gladkikh 2015, and others). Nearly all is of liquid drops, whose works were divided by 0.78, the median ratio of the liquids' measured tensions to the calculated surface energies. On 46 pairs, changes were 0.73 J/m² off, against 0.84 for predicting none, but changes of substrate alone were no better than predicting none, and Fe, Co and Ni on silica came out about 1 J/m² too low. So the least change is supported only for a change of metal. A single contact angle, fitted to all pairs, does better, at 0.60. Pairs that reacted in the laboratory were left out, though some are allowed here, such as Ti on MgO. The angle was not scored, and the height and the barrier are unchecked. Three pairs that were found later, on Y₂O₃ and BaTiO₃, were missed by 0.4 to 0.6 J/m², and leave those figures nearly as they are. Only 16 of the listed crystals were compared, so the rest are unchecked, as are films of Sb, Bi and compounds.", "properties": {"work of adhesion": {"bar": "missed, with an error in a change of 0.73 J/m² where at most 0.45 was allowed, and 73% of signs right where 80% were needed", "least_change_taken_as_resolved": "0.8 J/m²"}}, "failed": {"a work of adhesion's change between two substrates": "an error in a change of 0.68 J/m², against a bar of 0.45 and 0.60 for predicting no change"}}, "warnings": ["A barrier below about 1 eV may be no barrier at all, since r²SCAN's Fermi level stops near its own conduction edge, which lies up to 0.8 eV below HSE06's.", "The pair was screened for reactions by a potential with no spin, which can miss this metal's.", "There is no Hubbard U, and no spin unless the metal is a magnet, so electrons that pass to the oxide's cations are poorly described."], "work_of_adhesion_J_per_m2": 1.35, "work_to_part_J_per_m2": 1.35, "work_to_part_before_sides_relax_J_per_m2": 2.06, "work_to_part_by_PET_MAD_J_per_m2": 1.58, "contact_angle_degrees": 118, "metal_surface_energy_J_per_m2": 2.55, "ceramic_surface_energy_mean_of_both_faces_J_per_m2": 1.44, "first_layer_above_highest_ceramic_atom_angstrom": 1.62, "first_layer_to_nearest_ceramic_atom": {"Co–O": {"least_angstrom": 1.94, "mean_angstrom": 2.26}, "Co–Ti": {"least_angstrom": 2.67, "mean_angstrom": 2.95}}, "in_the_top_angstrom_of_a_cell_of_the_bare_face": "2 O and 2 Ti", "area_angstrom2": 75.0, "film_principal_strains": [0.0028, -0.0526], "angle_as_laid_between_film_shortest_in_plane_bond_and_face_shortest_repeat_degrees": 8.5, "k_mesh": [4, 3, 1], "electron_barrier_with_HSE06_edges_eV": 0.48, "ceramic_HSE06_gap_on_its_mesh_eV": 3.39, "barrier_range_over_the_middle_atoms_eV": 0.55, "barrier_definition": "The bulk's HSE06 conduction edge, lined up on the electrostatic potential at the slab's middle atoms, less the slab's r²SCAN+rVV10 Fermi level. The range is the span of those atoms' line-ups. That span is between single sites of a thin, relaxed slab, and isn't the mean's error. In 173 test designs the innermost atoms alone moved the mean by at most about 0.25 eV.", "bulk_HSE06_and_r2SCAN_edges_seconds_on_16_CPUs": 7, "structure_relaxed_by_PET_MAD": {"cell_angstrom": [[-5.452, 4.583, 0.0], [-5.452, -9.167, 0.0], [0.0, 0.0, 27.508]], "elements": ["O", "O", "O", "O", "O", "O", "Ti", "Ti", "Ti", "Ti", "Ti", "Ti", "O", "O", "O", "O", "O", "O", "O", "O", "O", "O", "O", "O", "Ti", "Ti", "Ti", "Ti", "Ti", "Ti", "O", "O", "O", "O", "O", "O", "O", "O", "O", "O", "O", "O", "Ti", "Ti", "Ti", "Ti", "Ti", "Ti", "O", "O", "O", "O", "O", "O", "O", "O", "O", "O", "O", "O", "Ti", "Ti", "Ti", "Ti", "Ti", "Ti", "O", "O", "O", "O", "O", "O", "Co", "Co", "Co", "Co", "Co", "Co", "Co", "Co", "Co", "Co", "Co", "Co", "Co", "Co", "Co", "Co", "Co", "Co", "Co", "Co", "Co", "Co", "Co", "Co", "Co", "Co", "Co", "Co", "Co", "Co", "Co", "Co", "Co", "Co", "Co", "Co", "Co", "Co", "Co", "Co", "Co", "Co", "Co", "Co", "Co", "Co", "Co", "Co", "Co", "Co", "Co", "Co", "Co", "Co", "Co", "Co", "Co", "Co", "Co", "Co"], "positions_angstrom": [[-4.374, -5.907, 5.5], [-4.374, 3.26, 5.5], [-4.374, -1.323, 5.5], [-7.1, -0.968, 5.5], [-7.1, -5.552, 5.5], [-1.648, -0.968, 5.5], [-8.551, -4.825, 6.308], [-3.099, -0.242, 6.308], [-3.099, -4.825, 6.308], [-5.825, -2.05, 6.308], [-5.825, -6.633, 6.308], [-5.825, 2.534, 6.308], [-7.477, -3.198, 6.947], [-2.025, 1.386, 6.947], [-2.025, -3.198, 6.947], [-10.203, -3.677, 6.947], [-4.751, 0.906, 6.947], [-4.751, -3.677, 6.947], [-5.959, -1.374, 7.987], [-5.959, -5.957, 7.987], [-5.959, 3.21, 7.987], [-8.685, -0.918, 7.987], [-8.685, -5.501, 7.987], [-3.234, -0.918, 7.987], [-10.287, -4.426, 8.648], [-4.836, 0.157, 8.648], [-4.836, -4.426, 8.648], [-7.561, -2.449, 8.649], [-7.561, -7.032, 8.649], [-2.11, -2.449, 8.649], [-9.074, -3.189, 9.462], [-3.622, 1.395, 9.462], [-3.622, -3.189, 9.462], [-6.348, -3.686, 9.462], [-6.348, -8.27, 9.462], [-6.348, 0.897, 9.462], [-7.557, -1.416, 10.456], [-7.552, -5.994, 10.486], [-2.084, -1.41, 10.454], [-4.842, -5.459, 10.461], [-4.819, 3.702, 10.468], [-4.827, -0.886, 10.457], [-6.386, -4.691, 11.189], [-0.84, -0.002, 11.238], [-6.327, -0.11, 11.186], [-9.091, -2.196, 11.228], [-3.679, 2.322, 11.202], [-3.506, -2.261, 11.22], [-5.23, -7.75, 11.972], [-5.184, 1.386, 11.993], [-5.212, -3.211, 11.987], [-7.945, -3.66, 12.017], [-2.505, 0.88, 11.94], [-2.49, -3.701, 11.953], [-3.709, -5.965, 12.934], [-9.108, -5.996, 12.965], [-3.721, -1.411, 12.96], [-6.414, -0.937, 12.933], [-6.404, -5.374, 13.016], [-0.968, -0.887, 12.952], [-8.075, -4.593, 13.637], [-2.607, 0.04, 13.611], [-2.554, -4.605, 13.713], [-5.33, -6.833, 13.741], [-5.337, 2.307, 13.678], [-5.318, -2.345, 13.557], [-6.857, -3.05, 14.676], [-6.839, -7.779, 14.291], [-6.779, 1.317, 14.291], [-9.59, -3.674, 14.482], [-4.069, 0.846, 14.587], [-3.964, -3.498, 14.527], [-7.727, -4.104, 16.13], [-9.614, -2.538, 16.013], [-9.976, -4.944, 15.896], [-10.27, -7.336, 16.086], [-11.418, -1.035, 16.171], [-11.872, -3.434, 16.089], [-12.181, -5.879, 16.117], [-12.439, -8.32, 16.066], [-12.869, -10.772, 15.928], [-13.581, -1.832, 16.163], [-14.023, -4.414, 16.122], [-14.364, -6.842, 15.991], [-14.722, -9.269, 15.984], [-16.166, -5.322, 16.193], [-16.541, -7.711, 16.204], [-8.216, -2.73, 18.046], [-10.005, -1.227, 17.983], [-10.408, -3.656, 18.018], [-10.75, -6.082, 17.966], [-11.848, 0.295, 18.116], [-12.211, -2.132, 18.068], [-12.589, -4.586, 18.018], [-12.948, -7.036, 18.028], [-13.304, -9.482, 17.95], [-8.596, -5.164, 18.005], [-14.391, -3.034, 18.093], [-14.75, -5.528, 18.036], [-15.119, -7.943, 18.042], [-11.121, -8.525, 18.058], [-16.946, -6.393, 18.064], [-7.763, -4.06, 20.004], [-9.58, -2.533, 20.004], [-9.944, -4.977, 20.004], [-10.307, -7.422, 20.004], [-11.397, -1.005, 20.004], [-11.761, -3.449, 20.004], [-12.124, -5.894, 20.004], [-12.488, -8.338, 20.004], [-12.851, -10.783, 20.004], [-13.578, -1.922, 20.004], [-13.941, -4.366, 20.004], [-14.305, -6.81, 20.004], [-14.668, -9.255, 20.004], [-16.122, -5.283, 20.004], [-16.485, -7.727, 20.004], [-8.247, -2.736, 22.008], [-10.065, -1.208, 22.008], [-10.428, -3.653, 22.008], [-10.792, -6.097, 22.008], [-11.882, 0.319, 22.008], [-12.245, -2.125, 22.008], [-12.609, -4.57, 22.008], [-12.972, -7.014, 22.008], [-13.336, -9.458, 22.008], [-8.611, -5.181, 22.008], [-14.426, -3.042, 22.008], [-14.789, -5.486, 22.008], [-15.153, -7.931, 22.008], [-11.155, -8.542, 22.008], [-16.97, -6.403, 22.008]]}, "structure_relaxed_by_DFT": {"cell_angstrom": [[-5.452, 4.583, 0.0], [-5.452, -9.167, 0.0], [0.0, 0.0, 27.508]], "elements": ["O", "O", "O", "O", "O", "O", "Ti", "Ti", "Ti", "Ti", "Ti", "Ti", "O", "O", "O", "O", "O", "O", "O", "O", "O", "O", "O", "O", "Ti", "Ti", "Ti", "Ti", "Ti", "Ti", "O", "O", "O", "O", "O", "O", "O", "O", "O", "O", "O", "O", "Ti", "Ti", "Ti", "Ti", "Ti", "Ti", "O", "O", "O", "O", "O", "O", "O", "O", "O", "O", "O", "O", "Ti", "Ti", "Ti", "Ti", "Ti", "Ti", "O", "O", "O", "O", "O", "O", "Co", "Co", "Co", "Co", "Co", "Co", "Co", "Co", "Co", "Co", "Co", "Co", "Co", "Co", "Co", "Co", "Co", "Co", "Co", "Co", "Co", "Co", "Co", "Co", "Co", "Co", "Co", "Co", "Co", "Co", "Co", "Co", "Co", "Co", "Co", "Co", "Co", "Co", "Co", "Co", "Co", "Co", "Co", "Co", "Co", "Co", "Co", "Co", "Co", "Co", "Co", "Co", "Co", "Co", "Co", "Co", "Co", "Co", "Co", "Co"], "positions_angstrom": [[-4.374, -5.907, 5.5], [-4.374, 3.26, 5.5], [-4.374, -1.323, 5.5], [-7.1, -0.968, 5.5], [-7.1, -5.552, 5.5], [-1.648, -0.968, 5.5], [-8.551, -4.825, 6.308], [-3.099, -0.242, 6.308], [-3.099, -4.825, 6.308], [-5.825, -2.05, 6.308], [-5.825, -6.633, 6.308], [-5.825, 2.534, 6.308], [-7.477, -3.198, 6.947], [-2.025, 1.386, 6.947], [-2.025, -3.198, 6.947], [-10.203, -3.677, 6.947], [-4.751, 0.906, 6.947], [-4.751, -3.677, 6.947], [-5.959, -1.374, 7.987], [-5.959, -5.957, 7.987], [-5.959, 3.21, 7.987], [-8.685, -0.918, 7.987], [-8.685, -5.501, 7.987], [-3.234, -0.918, 7.987], [-10.287, -4.426, 8.648], [-4.836, 0.157, 8.648], [-4.836, -4.426, 8.648], [-7.561, -2.449, 8.649], [-7.561, -7.032, 8.649], [-2.11, -2.449, 8.649], [-9.074, -3.189, 9.462], [-3.622, 1.395, 9.462], [-3.622, -3.189, 9.462], [-6.348, -3.686, 9.462], [-6.348, -8.27, 9.462], [-6.348, 0.897, 9.462], [-7.549, -1.406, 10.424], [-7.546, -5.993, 10.45], [-2.09, -1.406, 10.427], [-4.83, -5.463, 10.423], [-4.821, 3.692, 10.432], [-4.828, -0.884, 10.435], [-6.376, -4.699, 11.184], [-0.899, -0.08, 11.215], [-6.365, -0.082, 11.208], [-9.088, -2.183, 11.209], [-3.678, 2.346, 11.204], [-3.595, -2.213, 11.216], [-5.216, -7.77, 11.931], [-5.196, 1.377, 11.957], [-5.218, -3.205, 11.957], [-7.936, -3.656, 11.95], [-2.504, 0.88, 11.906], [-2.503, -3.676, 11.92], [-3.714, -5.938, 12.908], [-9.12, -5.976, 12.937], [-3.741, -1.392, 12.949], [-6.452, -0.916, 12.941], [-6.407, -5.412, 12.99], [-0.975, -0.904, 12.944], [-8.088, -4.536, 13.571], [-2.631, 0.07, 13.586], [-2.627, -4.531, 13.659], [-5.359, -6.927, 13.609], [-5.343, 2.244, 13.659], [-5.377, -2.357, 13.564], [-6.864, -3.159, 14.544], [-6.838, -7.776, 14.274], [-6.822, 1.35, 14.295], [-9.555, -3.648, 14.416], [-4.055, 0.914, 14.51], [-4.075, -3.514, 14.565], [-7.651, -4.097, 16.254], [-9.55, -2.574, 16.102], [-9.885, -4.974, 15.975], [-10.208, -7.425, 16.215], [-11.326, -1.074, 16.342], [-11.82, -3.472, 16.162], [-12.066, -5.9, 16.268], [-12.388, -8.352, 16.157], [-12.774, -10.844, 16.001], [-13.53, -1.886, 16.305], [-13.96, -4.441, 16.241], [-14.253, -6.845, 16.158], [-14.596, -9.35, 16.142], [-16.099, -5.321, 16.299], [-16.422, -7.813, 16.165], [-8.149, -2.758, 18.137], [-9.922, -1.26, 18.214], [-10.325, -3.703, 18.071], [-10.657, -6.128, 18.181], [-11.76, 0.278, 18.212], [-12.123, -2.192, 18.226], [-12.494, -4.616, 18.195], [-12.853, -7.081, 18.167], [-13.198, -9.509, 18.116], [-8.509, -5.199, 18.199], [-14.306, -3.092, 18.217], [-14.666, -5.567, 18.208], [-15.026, -7.987, 18.184], [-11.035, -8.574, 18.206], [-16.865, -6.472, 18.154], [-7.751, -4.085, 20.261], [-9.568, -2.557, 20.261], [-9.932, -5.002, 20.261], [-10.295, -7.446, 20.261], [-11.386, -1.03, 20.261], [-11.749, -3.474, 20.261], [-12.113, -5.918, 20.261], [-12.476, -8.363, 20.261], [-12.84, -10.807, 20.261], [-13.566, -1.946, 20.261], [-13.93, -4.391, 20.261], [-14.293, -6.835, 20.261], [-14.657, -9.28, 20.261], [-16.11, -5.307, 20.261], [-16.474, -7.752, 20.261], [-8.236, -2.761, 22.265], [-10.053, -1.233, 22.265], [-10.416, -3.678, 22.265], [-10.78, -6.122, 22.265], [-11.87, 0.294, 22.265], [-12.234, -2.15, 22.265], [-12.597, -4.594, 22.265], [-12.961, -7.039, 22.265], [-13.324, -9.483, 22.265], [-8.599, -5.206, 22.265], [-14.414, -3.067, 22.265], [-14.778, -5.511, 22.265], [-15.141, -7.956, 22.265], [-11.143, -8.567, 22.265], [-16.958, -6.428, 22.265]]}, "run_times": ["search of a film's placings with PET-MAD (132 atoms): 85 s on 16 vCPUs (Intel Xeon).", "r²SCAN+rVV10 relaxation of a slab (132 atoms): 831 s on 60 vCPUs (AMD EPYC).", "r²SCAN+rVV10 relaxation of a slab, 4 runs (60 to 72 atoms): 53 to 1,476 s each on 16 vCPUs (AMD EPYC, Intel Xeon).", "r²SCAN+rVV10 levels of a slab (132 atoms): 335 s on 60 vCPUs (AMD EPYC)."]}